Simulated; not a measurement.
{"formula": "C6H6O5S", "space_group": "P2_1/c", "property": "relaxed structure and formation energy", "method": {"name": "r²SCAN+rVV10", "program": "dft", "known_error": "On molecular and organic crystals with hydrogen in our tests, none with a Hubbard U, it put 14 formation energies 0.1 eV per atom below their measured enthalpies, and made volumes 5% too small, on average. Its competing phases and elements may have used any of our builds. Put on one zero, their energies agreed within 0.13 meV per atom in nine of ten, but about one magnetic run in fifty ended in another state."}, "notes": ["The hull is built from a list of measured and predicted phases of these elements, in the same method. Most of those were relaxed by a learned potential and then loosely by DFT, which in a few left the potential's cell as it was.", "The formation energy leaves out zero-point energy, which matters with so much hydrogen.", "The cohesive energy is relative to free atoms, and not to free molecules.", "An organic compound can lie far above the hull and still keep, since its bonds change only over high barriers.", "The groups are judged by their atoms' distances, and leave out bonds to metals.", "A label such as C1 counts that element's sites, in the structure's order.", "The formation energy is relative to graphite, H₂ molecules, O₂ molecules and orthorhombic S₈.", "Our list of phases has no other structure of this formula, so none was compared.", "In a crystal of molecules, the gap in r²SCAN+rVV10 was typically 35 to 45% narrower than by G₀W₀ in our tests."], "structure": {"cell": {"a": 5.626, "b": 17.635, "c": 9.3, "beta": 126.53}, "sites": [["C", "4e", 0.0266, 0.0278, 0.2733], ["C", "4e", 0.2073, 0.0072, 0.7231], ["C", "4e", 0.2622, 0.0812, 0.7521], ["C", "4e", 0.2752, 0.1402, 0.0155], ["C", "4e", 0.397, 0.6953, 0.188], ["C", "4e", 0.4377, 0.199, 0.1167], ["H", "4e", 0.1008, 0.7434, -0.0308], ["H", "4e", 0.2717, 0.1149, 0.3471], ["H", "4e", 0.2501, 0.0875, 0.0658], ["H", "4e", 0.3292, 0.5278, 0.1916], ["H", "4e", 0.4287, 0.1101, 0.7479], ["H", "4e", 0.4483, 0.2509, 0.0581], ["O", "4e", 0.0987, 0.0969, 0.3425], ["O", "4e", 0.115, 0.2224, 0.7353], ["O", "4e", 0.1417, 0.5048, 0.7129], ["O", "4e", 0.2222, 0.7534, 0.1028], ["O", "4e", 0.4165, 0.6424, 0.1087], ["S", "4e", 0.0485, 0.1466, 0.7797]], "relaxed_in": "r²SCAN+rVV10", "before_relaxation": {"source": "a measured one from the Crystallography Open Database", "space_group": "P2_1/c", "cell": {"a": 5.782, "b": 18.164, "c": 9.489, "beta": 127.47}, "sites": [["C", "4e", 0.0411, 0.0234, 0.2727], ["C", "4e", 0.1909, 0.01, 0.7267], ["C", "4e", 0.2451, 0.0807, 0.7511], ["C", "4e", 0.2662, 0.1429, 0.0075], ["C", "4e", 0.4012, 0.6936, 0.1965], ["C", "4e", 0.4299, 0.1984, 0.1081], ["H", "4e", 0.1071, 0.7411, 0.0005], ["H", "4e", 0.2548, 0.1043, 0.3453], ["H", "4e", 0.269, 0.0984, 0.0629], ["H", "4e", 0.3051, 0.521, 0.2085], ["H", "4e", 0.4079, 0.0982, 0.7575], ["H", "4e", 0.4382, 0.242, 0.0542], ["O", "4e", 0.1077, 0.0904, 0.3383], ["O", "4e", 0.113, 0.2191, 0.7283], ["O", "4e", 0.1533, 0.5073, 0.7156], ["O", "4e", 0.2247, 0.749, 0.1117], ["O", "4e", 0.4213, 0.643, 0.1212], ["S", "4e", 0.0421, 0.1474, 0.7736]]}}, "values": {"formation_energy_eV_per_atom": -0.495, "energy_above_hull_meV_per_atom": 269, "cohesive_energy_eV_per_atom": 4.81, "band_gap_eV": 2.83, "gap_is_direct": false, "least_direct_gap_eV": 2.9, "density_g_per_cm3": 1.7, "volume_Å3_per_atom": 10.3, "magnetic_order": "none", "covalent_groups_of_non_metals_per_formula_unit": {"C6H6O5S": 1}, "dimensions_of_bonding": 0, "is_polar": false, "nearest_neighbours_Å": {"H–O": 1.0, "C–H": 1.08, "C–O": 1.22, "O–S": 1.51}, "neighbours": {"C1 and C5": "2 O at 1.22 to 1.32 Å (122 to 124° apart) and 1 C at 1.47 Å", "C2 and C6": "1 H at 1.08 to 1.09 Å and 2 C at 1.33 to 1.47 Å (C–C–C 120 to 121°)", "C3 and C4": "1 H at 1.09 Å, 1 C at 1.33 Å and 1 S at 1.77 to 1.79 Å (C–C–S 121 to 124°)", "H1 and H2": "1 O at 1.00 to 1.02 Å, facing 1 O at 1.57 to 1.62 Å (O–H···O 170 to 173°)", "H3, H4, H5 and H6": "1 C at 1.08 to 1.09 Å", "O1 and O4": "1 H at 1.00 to 1.02 Å and 1 C at 1.31 to 1.32 Å", "O2": "1 S at 1.51 Å", "O3 and O5": "1 C at 1.22 to 1.23 Å", "S": "1 O at 1.51 Å and 2 C at 1.77 and 1.79 Å"}, "lowest_mixture_of_other_formulas": [{"formula": "H2O", "space_group": "R-3", "share_of_atoms": 0.5, "formation_energy_eV_per_atom": -1.067, "structure_is_from": "the Materials Project"}, {"formula": "C", "share_of_atoms": 0.278}, {"formula": "CO2", "space_group": "Pa-3", "share_of_atoms": 0.167, "formation_energy_eV_per_atom": -1.384, "structure_is_from": "the Materials Project"}, {"formula": "S", "share_of_atoms": 0.056}], "energy_above_that_mixture_meV_per_atom": 269}, "measured": ["Measured at 294 K: a = 5.782 Å, b = 18.164 Å, c = 9.489 Å and β = 127.47° (Webb et al., Acta Crystallographica C, 1995; COD 2010437). The relaxed volume is 6.3% smaller. In the measured cell, the relaxed fractional coordinates put every atom but H within 0.15 Å of its measured place, and every H within 0.30 Å. A measured place of H is often rough, above all where it was found with X-rays, which hardly see H and put it too near the atom that it is bonded to.", "Measured: volume 10.99 Å³/atom (294 K, diffraction)."], "notes_on_the_results": {"notes": ["DFT reaches this structure both by itself and after a learned potential has taken the relaxation's first steps. No distortion of lower symmetry was looked for, except any that an order of spins or orbitals brings, so the crystal may be unstable against one.", "Its volume ends 6% smaller than in the measured structure from which it began. The calculation leaves out thermal and zero-point expansion.", "The strongest bonds, judged by their lengths, form separate C₆H₆O₅S groups, and the shortest contact between those is H–O at 1.57 Å. Between atoms other than H it is O–O at 2.59 Å.", "No moments survive from a start with parallel spins.", "The band gap is indirect, from Γ to the zone-boundary point k = (0.5, 0, 0). The least direct gap lies at the zone-boundary point k = (0.5, 0, 0). Here k is in the reciprocal axes of the conventional cell."]}, "run_times": {"relaxation_and_ground_state": ["The learned potential PET-MAD, first guess at the structure, which DFT may not use (72 atoms): 38 s on 4 vCPUs (AMD EPYC).", "r²SCAN+rVV10 single point, 2 runs (72 atoms, 12 k-points, spin-polarised): 28 to 32 s each on 16 vCPUs (Intel Xeon).", "r²SCAN+rVV10 relaxation, 5 runs (72 atoms): from 19 s (12 k-points, 2 steps) to 67 s (12 k-points, 18 steps) on 16 vCPUs, summing to 3.4 min.", "r²SCAN+rVV10 single point with band energies, 2 runs (72 atoms, 12 k-points): 26 s (bands at 28 k-points) and 33 s (bands at 41 k-points) on 16 vCPUs (Intel Xeon).", "Together these used 89 vCPU-minutes."]}}